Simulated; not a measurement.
{"material": "amorphous La₀.₆Ga₀.₄O₁.₅ on Si", "family": "amorphous insulators on silicon, germanium and other cubic channels", "design": {"channel": "Si", "host": "La", "guest": "Ga", "share": 0.4, "nitrogen": 0}, "what": "one cell of amorphous La₀.₆Ga₀.₄O₁.₅", "formula": "Ga16La24O60", "method": "Quenched from the melt with the learned potential PET-MAD, which also gave the vibrations, and relaxed with its cell in r²SCAN (our DFT code). The gap with vibrations is from one snapshot, so its difference from the gap at rest is noisy. A gap is at Γ. It passes over one filled level for every 20 anions, and up to as many empty ones that are spread over fewer than ten atoms. The optical permittivity is from r²SCAN in VASP.", "check_against_measurements": {"summary": "This method failed its check, against internal photoemission from one group on 12 channels and photoemission from seven groups on silicon. Between channels, a change in the insulator's conduction edge over the channel's valence edge was 0.68 eV off (root mean square), where 0.5 was allowed and predicting no change gives 0.70. A change of insulator was 0.69 eV off for electrons, against 0.64, and 0.87 for holes, against 0.92. Without silica, both were about twice as far off as predicting no change. Against internal photoemission, the conduction edges of insulators other than silica lay 0.5 eV too low on silicon, on average, and 0.5 eV too high on germanium. Barriers for holes were 0.7 eV too high on average, and Al₂O₃'s and HfO₂'s on silicon 0.9 to 2.3 eV too high. Nine of the alloy channels weren't compared, SiGe among them. The channel's gap, which the barrier for electrons subtracts, is unchecked, as are the density, the permittivity and the bonds.", "properties": {}}, "caveats": ["By our own rule, a cell is partly crystallised if its cations' strongest Bragg peak is over half a perfect crystal's. Glassy ones have 0.15 to 0.4 of it, and some lie between.", "The hybrid's gaps of these glasses can miss those of real films by about 2 eV either way. Silica's is 9.9 eV against a measured 8.9 (Afanas'ev and Stesmans, 2000)."], "quench_ps": 13.8, "partly_crystallised": false, "density_g_cm3": 5.711, "optical_permittivity_zz": 3.842, "gap_ev": {"r2scan": 3.766, "hse06": 4.757, "dielectric_dependent_pbe0": 5.582, "dielectric_dependent_pbe0_with_vibrations": 5.296}, "cations": {"Ga": {"anions_around": 4.062, "median_bond_angstrom": 1.855}, "La": {"anions_around": 6.75, "median_bond_angstrom": 2.487}}, "largest_force_left_ev_angstrom": 0.025, "structure_from_learned_potential": {"lattice_angstrom": [[11.603, 0.0, 0.0], [0.0, 11.603, 0.0], [0.0, 0.0, 11.603]], "sites_fractional": [["O", 0.8934, 0.6394, 0.0895], ["La", 0.9362, 0.8222, 0.4633], ["O", 0.7851, 0.1028, 0.3497], ["O", 0.687, 0.0551, 0.5981], ["La", 0.4809, 0.0446, 0.6472], ["La", 0.8144, 0.1719, 0.704], ["O", 0.538, 0.0437, 0.4196], ["La", 0.1994, 0.2172, 0.3003], ["O", 0.0623, 0.6786, 0.5454], ["O", 0.9268, 0.0021, 0.7405], ["Ga", 0.3615, 0.5146, 0.6712], ["O", 0.2788, 0.3799, 0.6622], ["La", 0.0504, 0.3876, 0.0713], ["O", 0.8106, 0.3486, 0.4829], ["O", 0.1573, 0.7194, 0.9374], ["Ga", 0.5374, 0.6088, 0.8415], ["Ga", 0.4488, 0.9966, 0.2875], ["La", 0.2937, 0.8628, 0.8628], ["O", 0.2655, 0.6324, 0.7025], ["Ga", 0.5464, 0.3359, 0.8288], ["O", 0.7201, 0.8012, 0.1093], ["O", 0.3213, 0.636, 0.3941], ["La", 0.4651, 0.5052, 0.32], ["Ga", 0.1107, 0.0825, 0.074], ["O", 0.7353, 0.1605, 0.1183], ["O", 0.6623, 0.4757, 0.2001], ["O", 0.9743, 0.8864, 0.2671], ["O", 0.7287, 0.8618, 0.4031], ["O", 0.8591, 0.6718, 0.8581], ["La", 0.8176, 0.9816, 0.1865], ["La", 0.5922, 0.7329, 0.519], ["O", 0.1806, 0.2321, 0.0806], ["Ga", 0.3037, 0.3018, 0.5289], ["O", 0.4901, 0.1902, 0.8138], ["O", 0.5152, 0.7041, 0.276], ["O", 0.9179, 0.6386, 0.36], ["O", 0.1939, 0.0063, 0.9667], ["O", 0.9051, 0.2858, 0.8613], ["O", 0.8063, 0.742, 0.6056], ["La", 0.0661, 0.7431, 0.1169], ["La", 0.8754, 0.5471, 0.5372], ["Ga", 0.8219, 0.7515, 0.9944], ["Ga", 0.9654, 0.2986, 0.4661], ["O", 0.9788, 0.2066, 0.5949], ["O", 0.3081, 0.0358, 0.7394], ["O", 0.5882, 0.3276, 0.9827], ["La", 0.0766, 0.3645, 0.7245], ["O", 0.3241, 0.7422, 0.118], ["La", 0.7501, 0.6487, 0.2491], ["La", 0.287, 0.5693, 0.9959], ["O", 0.9203, 0.8814, 0.9968], ["O", 0.9977, 0.2964, 0.3093], ["O", 0.4708, 0.5317, 0.5588], ["O", 0.0463, 0.4295, 0.5135], ["O", 0.1154, 0.9307, 0.4735], ["O", 0.9572, 0.1137, 0.0755], ["O", 0.7283, 0.8559, 0.8567], ["La", 0.809, 0.4662, 0.8854], ["Ga", 0.7571, 0.7404, 0.7538], ["O", 0.5847, 0.3195, 0.3593], ["O", 0.4281, 0.6998, 0.904], ["O", 0.4557, 0.2416, 0.5437], ["Ga", 0.342, 0.7463, 0.2759], ["O", 0.1607, 0.0343, 0.2195], ["O", 0.6776, 0.5659, 0.4432], ["La", 0.0662, 0.6731, 0.7642], ["O", 0.1639, 0.759, 0.2994], ["Ga", 0.4934, 0.1989, 0.3925], ["La", 0.1165, 0.0497, 0.6522], ["O", 0.2966, 0.3842, 0.3888], ["La", 0.7732, 0.2969, 0.2632], ["O", 0.3947, 0.1502, 0.2794], ["O", 0.9263, 0.5026, 0.7253], ["O", 0.4283, 0.4851, 0.119], ["La", 0.1332, 0.5549, 0.3736], ["O", 0.3422, 0.8949, 0.3405], ["O", 0.4544, 0.4709, 0.8071], ["Ga", 0.1343, 0.9157, 0.3166], ["O", 0.5486, 0.9781, 0.1693], ["La", 0.6187, 0.3972, 0.5506], ["O", 0.4485, 0.8487, 0.6018], ["O", 0.1385, 0.1952, 0.7925], ["O", 0.1409, 0.5421, 0.1606], ["O", 0.1271, 0.4641, 0.9043], ["O", 0.7664, 0.0935, 0.9028], ["La", 0.5187, 0.8003, 0.068], ["Ga", 0.5759, 0.4604, 0.0689], ["La", 0.2585, 0.7832, 0.546], ["Ga", 0.8498, 0.2058, 0.9981], ["O", 0.68, 0.3563, 0.7443], ["Ga", 0.8541, 0.9587, 0.8717], ["O", 0.2132, 0.1769, 0.5004], ["O", 0.6302, 0.6475, 0.7216], ["O", 0.6329, 0.5721, 0.9653], ["O", 0.8531, 0.3572, 0.0702], ["La", 0.5784, 0.1057, 0.0019], ["Ga", 0.6981, 0.0142, 0.445], ["O", 0.1555, 0.8472, 0.7104], ["La", 0.2898, 0.1701, 0.8919], ["O", 0.4631, 0.9578, 0.9406]]}, "structure_after_r2scan": {"lattice_angstrom": [[11.936, 0.032, 0.378], [0.032, 11.741, 0.246], [0.378, 0.246, 11.24]], "sites_fractional": [["O", 0.8947, 0.6165, 0.0822], ["La", 0.9355, 0.8252, 0.4721], ["O", 0.7922, 0.1044, 0.3452], ["O", 0.6814, 0.065, 0.6009], ["La", 0.4896, 0.0295, 0.6811], ["La", 0.8165, 0.169, 0.6933], ["O", 0.548, 0.0394, 0.4127], ["La", 0.2216, 0.2358, 0.2909], ["O", 0.0538, 0.6791, 0.556], ["O", 0.9184, 0.9883, 0.7185], ["Ga", 0.3544, 0.498, 0.6728], ["O", 0.2783, 0.3593, 0.6813], ["La", 0.043, 0.408, 0.0867], ["O", 0.8174, 0.3428, 0.4774], ["O", 0.1611, 0.7255, 0.9575], ["Ga", 0.5235, 0.6064, 0.8342], ["Ga", 0.4634, 0.9948, 0.2851], ["La", 0.2859, 0.8761, 0.8776], ["O", 0.2563, 0.6147, 0.6842], ["Ga", 0.5435, 0.3429, 0.8339], ["O", 0.7243, 0.7863, 0.1122], ["O", 0.3145, 0.6506, 0.3874], ["La", 0.4594, 0.5146, 0.3316], ["Ga", 0.1068, 0.102, 0.0799], ["O", 0.7328, 0.1587, 0.1134], ["O", 0.6589, 0.4734, 0.1955], ["O", 0.9723, 0.8981, 0.2634], ["O", 0.7365, 0.8731, 0.3997], ["O", 0.8473, 0.6631, 0.8518], ["La", 0.8098, 0.9754, 0.1848], ["La", 0.5963, 0.7365, 0.5103], ["O", 0.1718, 0.2506, 0.0714], ["Ga", 0.3057, 0.2902, 0.5375], ["O", 0.4837, 0.202, 0.8272], ["O", 0.5575, 0.686, 0.3197], ["O", 0.9312, 0.648, 0.3537], ["O", 0.2044, 0.0233, 0.9823], ["O", 0.889, 0.2786, 0.8491], ["O", 0.799, 0.7406, 0.5995], ["La", 0.0414, 0.7388, 0.1299], ["La", 0.8743, 0.5472, 0.5452], ["Ga", 0.8244, 0.7351, 0.9935], ["Ga", 0.9714, 0.304, 0.4568], ["O", 0.9826, 0.204, 0.5857], ["O", 0.3025, 0.0457, 0.7375], ["O", 0.5947, 0.3356, 0.9858], ["La", 0.0659, 0.361, 0.7262], ["O", 0.3698, 0.74, 0.1169], ["La", 0.7479, 0.633, 0.2577], ["La", 0.2893, 0.5785, 0.0074], ["O", 0.9158, 0.8656, 0.9828], ["O", 0.0194, 0.3135, 0.2979], ["O", 0.4663, 0.5137, 0.5544], ["O", 0.0427, 0.4293, 0.5163], ["O", 0.1119, 0.9288, 0.4748], ["O", 0.9552, 0.1054, 0.0727], ["O", 0.7178, 0.8474, 0.856], ["La", 0.7961, 0.4576, 0.8939], ["Ga", 0.746, 0.7324, 0.7532], ["O", 0.5887, 0.31, 0.3599], ["O", 0.4179, 0.7054, 0.8877], ["O", 0.4492, 0.2262, 0.5494], ["Ga", 0.3242, 0.7662, 0.2676], ["O", 0.1547, 0.0627, 0.231], ["O", 0.6959, 0.556, 0.4609], ["La", 0.0745, 0.6628, 0.7769], ["O", 0.1683, 0.7877, 0.2754], ["Ga", 0.4961, 0.1909, 0.3955], ["La", 0.1152, 0.0492, 0.6491], ["O", 0.2983, 0.3903, 0.4019], ["La", 0.7709, 0.2899, 0.2607], ["O", 0.41, 0.1483, 0.2729], ["O", 0.9229, 0.4953, 0.7339], ["O", 0.4185, 0.4755, 0.1287], ["La", 0.1348, 0.5648, 0.3874], ["O", 0.3611, 0.8927, 0.3461], ["O", 0.444, 0.4695, 0.8142], ["Ga", 0.1184, 0.9334, 0.3118], ["O", 0.5538, 0.9694, 0.1523], ["La", 0.622, 0.3881, 0.5472], ["O", 0.4488, 0.8472, 0.6097], ["O", 0.1161, 0.1873, 0.7943], ["O", 0.1425, 0.5572, 0.171], ["O", 0.1219, 0.4795, 0.901], ["O", 0.7686, 0.0795, 0.9024], ["La", 0.5429, 0.8061, 0.0274], ["Ga", 0.5651, 0.4625, 0.0747], ["La", 0.2723, 0.7919, 0.5517], ["Ga", 0.8537, 0.1971, 0.9936], ["O", 0.6772, 0.3589, 0.7432], ["Ga", 0.8447, 0.9452, 0.86], ["O", 0.2123, 0.1788, 0.4952], ["O", 0.6256, 0.6445, 0.7154], ["O", 0.6135, 0.5796, 0.9631], ["O", 0.861, 0.3491, 0.0671], ["La", 0.5792, 0.1137, 0.0001], ["Ga", 0.6998, 0.0186, 0.4476], ["O", 0.1672, 0.8432, 0.7211], ["La", 0.2772, 0.1922, 0.8737], ["O", 0.4848, 0.9629, 0.9026]]}, "run_times": ["r²SCAN and HSE06 on the channel's crystal in our DFT code (8 atoms): 26 s on 16 vCPUs (Intel Xeon).", "melt, quench and vibrations of the glass with PET-MAD, 6 runs (100 atoms): 925 to 2,149 s each on 4 vCPUs (AMD EPYC, Intel Xeon).", "r²SCAN relaxation of the glass in our DFT code, 6 runs (100 atoms): 144 to 600 s each on 16 vCPUs (AMD EPYC).", "levels of the glass in our DFT code, once with HSE06 and twice with dielectric-dependent PBE0, 6 runs (100 atoms): 343 to 1,923 s each on 16 vCPUs (AMD EPYC, Intel Xeon).", "melt and quench of the insulator on the channel with PET-MAD, 10 runs (214 atoms): 985 to 3,556 s each on 16 vCPUs (AMD EPYC).", "r²SCAN relaxation of the stack in our DFT code, 10 runs (214 atoms): 149 to 768 s each on 16 vCPUs (AMD EPYC, Intel Xeon)."]}